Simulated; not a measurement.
{"formula": "Hf3TiAs4", "space_group": "P3m1", "property": "orbital make-up of the electronic states", "method": {"name": "r²SCAN, with Löwdin's projections of the states", "program": "our DFT code", "known_error": "In our tests on 61 crystals, our DFT code and VASP agreed within 0.05 eV on a centre and 1 point on a share nine times in ten, but another choice of orbitals often changes a share by 10 to 60% of itself, and typically moves a centre by 0.1 eV, or by 0.3 for an early metal's d and 0.7 for a metal's p."}, "notes": ["Our DFT code projects the states on free atoms' orbitals, made orthogonal by Löwdin's method, and our own script averages over energy, so counts and shares are approximate.", "A shell's centre is the mean energy of the middle 80% of its filled states, over all its element's atoms, and its marks are the means around their 10% and 90% points. Its count includes its share of the bonds, so a formally empty shell has one too.", "Energies are from the Fermi level, and states are counted down to −17 eV. A shell may have gaps between its marks, so its centre is a mean and needn't be a level. Weight in a distant band can pull a mark far out, and the centre too.", "Densities of states are of both spins, and are converged to about 5%, except beside narrow peaks and in dips. Those at the Fermi level are averaged over about 0.1 eV, so beside a steep edge they take in its tail.", "The rest of the states lies in shells that aren't named, such as most elements' outer s, or in no orbital, as between the atoms. Most metals' empty p shells aren't projected on, so their neighbours' counts and shares take in part of that weight.", "These states are calculated without spin–orbit coupling, which would split Hf 5d."], "values": {"filled_shells": {"Hf 5d": {"electrons_per_atom": 3.1, "centre_eV": null, "lower_mark_eV": null, "upper_mark_eV": -0.6}, "Ti 3d": {"electrons_per_atom": 2.9, "centre_eV": -2.47, "lower_mark_eV": -6.3, "upper_mark_eV": -0.3}, "As 4s": {"electrons_per_atom": 1.5, "centre_eV": -12.04, "lower_mark_eV": -13.1, "upper_mark_eV": -10.1}, "As 4p": {"electrons_per_atom": 3.8, "centre_eV": -4.1, "lower_mark_eV": -6.0, "upper_mark_eV": -2.4}}, "states_at_the_fermi_level_per_eV_per_atom": 0.34, "mean_states_per_eV_per_atom_in_ranges_from_the_fermi_level": {"−1.5 to 0 eV": 0.33, "−0.3 to 0 eV": 0.29, "0 to 0.3 eV": 0.36, "0 to 1.5 eV": 0.75}, "shares_at_the_fermi_level_percent": {"Hf 5d": 53, "Ti 3d": 36, "As 4p": 7, "As 4s": 1, "the rest": 4}, "states_at_the_fermi_level_per_eV_per_atom_of_its_element": {"Hf 5d": 0.48, "Ti 3d": 0.99, "As 4s": 0.004, "As 4p": 0.047}}, "structure": {"cell": {"a": 3.76, "c": 12.523}, "sites": [["Hf", "1a", 0, 0, 0], ["Hf", "1a", 0, 0, 0.2704], ["Hf", "1b", "1/3", "2/3", 0.5125], ["Ti", "1b", "1/3", "2/3", 0.773], ["As", "1a", 0, 0, 0.6465], ["As", "1b", "1/3", "2/3", 0.1354], ["As", "1c", "2/3", "1/3", 0.3912], ["As", "1c", "2/3", "1/3", 0.879]], "relaxed_in": "r²SCAN", "starting_structure": "a calculated one from the Open Quantum Materials Database"}, "ground_state": {"method": "r²SCAN", "program": "our DFT code", "energy_above_hull_meV_per_atom": 1, "magnetic_order": "none"}, "notes_on_the_results": {"notes": ["Part of Hf 5d lies far down, among the s bands, which pull its lower mark down to −9.4 eV, and can pull its centre too, which comes out at −3.53 eV, so neither is given as a value.", "Within 1.5 eV of the Fermi level the density of states, per eV and atom and averaged over about 0.1 eV, is highest (1.10) at +1.10 eV. Within 1.5 eV of the Fermi level it is lowest (0.17) at the lower end of that range."]}, "run_times": {"this_property": ["Our DFT code, r²SCAN single point with density of states (8 atoms, 363 k-points, 2,400-point k-mesh for the density of states): 32 s on 16 vCPUs (AMD EPYC)."]}}